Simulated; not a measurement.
{"formula": "Cr2Ni9Rh", "space_group": "P4/mmm", "property": "orbital make-up of the electronic states", "method": {"name": "r²SCAN, with Löwdin's projections of the states", "program": "our DFT code", "known_error": "In our tests on 61 crystals, our DFT code and VASP agreed within 0.05 eV on a centre and 1 point on a share nine times in ten, but another choice of orbitals often changes a share by 10 to 60% of itself, and typically moves a centre by 0.1 eV, or by 0.3 for an early metal's d and 0.7 for a metal's p."}, "notes": ["Our DFT code projects the states on free atoms' orbitals, made orthogonal by Löwdin's method, and our own script averages over energy, so counts and shares are approximate.", "A shell's centre is the mean energy of the middle 80% of its filled states, over all its element's atoms, and its marks are the means around their 10% and 90% points. Its count includes its share of the bonds, so a formally empty shell has one too.", "Energies are from the Fermi level, and states are counted down to −12 eV, or −17 for Cr 3d. A shell may have gaps between its marks, so its centre is a mean and needn't be a level. Weight in a distant band can pull a mark far out, and the centre too.", "Densities of states are of both spins, and are converged to about 5%, except beside narrow peaks and in dips. Those at the Fermi level are averaged over about 0.1 eV, so beside a steep edge they take in its tail.", "The rest of the states lies in shells that aren't named, such as most elements' outer s, or in no orbital, as between the atoms. Most metals' empty p shells aren't projected on, so their neighbours' counts and shares take in part of that weight.", "The remaining notes are on the crystal's structure and ground state.", "r²SCAN puts the magnetic metals Cr, Fe and Co too low in energy beside many of their compounds, so one that has been made can seem unstable, most of all where that element is among its competing phases.", "r²SCAN can give a metal moments that are too large, or that the real one lacks, and can choose the wrong order."], "caution": "The crystal's structure or ground state is in some doubt; see the notes after the results.", "structure": {"cell": {"a": 3.556, "c": 10.717}, "sites": [["Cr", "2g", 0, 0, 0.3374], ["Ni", "1c", 0.5, 0.5, 0], ["Ni", "2e", 0, 0.5, 0.5], ["Ni", "2h", 0.5, 0.5, 0.3339], ["Ni", "4i", 0, 0.5, 0.1679], ["Rh", "1a", 0, 0, 0]], "relaxed_in": "r²SCAN", "starting_structure": "a calculated one from the Alexandria database"}, "values": {"filled_shells": {"Cr 3d": {"electrons_per_atom": 5.2, "centre_eV": -1.9, "lower_mark_eV": -4.5, "upper_mark_eV": -0.2}, "Ni 3d": {"electrons_per_atom": 8.8, "centre_eV": -2.27, "lower_mark_eV": -4.1, "upper_mark_eV": -0.8}, "Rh 4d": {"electrons_per_atom": 8.4, "centre_eV": -3.33, "lower_mark_eV": -5.4, "upper_mark_eV": -0.8}}, "states_at_the_fermi_level_per_eV_per_atom": 1.08, "mean_states_per_eV_per_atom_in_ranges_from_the_fermi_level": {"−1.5 to 0 eV": 1.73, "−0.3 to 0 eV": 1.19, "0 to 0.3 eV": 1.05, "0 to 1.5 eV": 0.62}, "shares_at_the_fermi_level_percent": {"Ni 3d": 60, "Cr 3d": 24, "Rh 4d": 8, "the rest": 8}, "states_at_the_fermi_level_per_eV_per_atom_of_its_element": {"Cr 3d": 1.52, "Ni 3d": 0.87, "Rh 4d": 1.05}}, "ground_state": {"method": "r²SCAN", "program": "our DFT code", "energy_above_hull_meV_per_atom": 64, "magnetic_order": "ferromagnetic"}, "notes_on_the_results": {"notes": ["Within 1.5 eV of the Fermi level the density of states, per eV and atom and averaged over about 0.1 eV, is highest (2.41) at −1.45 eV. Within 1.5 eV of the Fermi level it is lowest (0.24) at +1.35 eV.", "The remaining notes are on the crystal's structure and ground state.", "The ground state leaves out spin–orbit coupling, which is strong on Rh, and can change or remove the moments, and with them the order and any gap."]}, "run_times": {"this_property": ["Our DFT code, r²SCAN single point with density of states (12 atoms, 400 k-points, 1,944-point k-mesh for the density of states, spin-polarised): 87 s on 16 vCPUs (Intel Xeon)."]}}